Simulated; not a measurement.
{"material": "Zn on AlP(110)", "family": "semiconductors under one contact", "design": {"semiconductor": "AlP", "face": "(110)", "contact": "Zn"}, "name": "Zn on AlP(110)", "semiconductor": "AlP", "semiconductor_face": "(110)", "contact": "Zn", "contact_structure": "hcp", "contact_space_group": "P6_3/mmc", "spin": "none, so any magnetic order is left out", "terminating_element": null, "segregated_element": null, "method": "Periodic cells of alternating semiconductor and contact, each with two interfaces and its own orientation of the contact, which takes the strain. The learned potential PET-MAD chose each cell's endings and arrangement. Our DFT code then relaxed all but the semiconductor's middle in r²SCAN (PAW, 480 eV). A barrier joins r²SCAN's Fermi level to the bulk's HSE06 band edges through the electrostatic potential in that middle, with spin–orbit coupling in the valence edge. It and the interface energy are means of the cell's two interfaces. The interface energy is against the bulk semiconductor and the strained contact, whose strain energy is the learned potential's, at the chemical potentials given, which are in the middle of any range that is left free, and against the pure element for any added atoms. That with no reservoir has each cell at the potentials that favour it least, of those that the two crystals allow. A relaxation has settled once its forces are under 0.12 eV/Å and the next step promises under 0.03 eV, or once they are under 0.35 eV/Å and two steps have gained under 0.03 eV.", "check_against_measurements": {"summary": "The calculated electron barriers were compared with 84 published values, for cleanly laid metals and a few silicides on 16 semiconductors, and their difference between two semiconductors under one contact was 0.42 eV off (root mean square), or 0.38 eV without two partly finished cases. Diamond, SiC, GaN and ZnO were then set aside, as their barriers had been 0.6 to 1.2 eV off in separate checks of changing the contact, and on the other eleven it was 0.30 eV off, against 0.58 eV for predicting none, with barriers that were 0.16 eV too low on average, and nearly 0.4 eV on ZnS, ZnTe and CdTe. The difference between two contacts on one III–V crystal was worse than predicting none, and so was that between two nitrides or other such compounds on Si or Ge. On Ge, counting a later comparison, six of the seven contacts that were calculated under 0.35 eV measure 0.49 to 0.60. The ordered alloys, InAs, GaSb, AlSb, AlP, BP, BAs, BeTe, CdSe, the polar faces of CdS, compound contacts on any of these but Si and Ge, hole barriers, interface energies and the effect of changing the face are unchecked.", "properties": {"electron barrier": {"bar": "missed, with an error in a change of 0.42 eV, against a bar of 0.40 and 1.50 for predicting no change, once two partly finished cases are counted", "least_change_taken_as_resolved": "0.45 eV"}}, "failed": {"a barrier's change between two contacts on one III–V crystal": "an error in a change of 0.22 eV, against a bar of 0.40 and 0.17 for predicting no change", "a barrier's change between two nitrides or other such compounds on Si or Ge": "an error in a change of 0.36 eV, against a bar of 0.40 and 0.26 for predicting no change"}}, "notes": ["every interface is clean and at 0 K; the search lets the outer 3 to 4 Å of each crystal mix, which for a reactive metal can take up most or all of the contact, as that may be only 11 Å thick", "the search is short and can miss the lowest arrangement, and the barriers have no image lowering or band bending", "the k-mesh is shifted to leave out the zone's centre, so states at a band's very edge aren't sampled; a negative barrier means that the Fermi level lies in the band, and its size is rough", "VASP supplied the band edges' small steps from the k-mesh to the true extrema, and the spin–orbit shift"], "caution": "Some of these results are doubtful; see the notes after them.", "electron_barrier_eV": 0.86, "hole_barrier_eV": 1.4, "hse06_band_gap_eV": 2.26, "interface_energy_J_per_m2": 0.89, "interface_energy_with_no_reservoir_J_per_m2": 1.0, "values_are": "means over the cells", "cells_without_a_result": 0, "barrier_standard_error_eV": 0.07, "barrier_standard_error_is": "from the 0.14 eV by which such a contact's cells usually scatter", "chemical_potentials_against_the_elements_eV": {"Al": -0.75, "P": -0.75, "Zn": 0.0}, "cells": [{"contact_face": "(10-10)", "contact_strains_percent": [4.4, -3.2], "area_angstrom2": 63.5, "formula": "Al37P39Zn58", "electron_barrier_eV": 0.83, "hole_barrier_eV": 1.43, "interface_energy_J_per_m2": 0.79, "k_mesh": [6, 2, 1], "largest_force_eV_per_angstrom": 0.081, "relaxation_settled": true, "thickest_mixed_layer_angstrom": 0.2, "contact_atoms": 58, "contact_atoms_over_3.6_angstrom_from_the_semiconductors": 40, "structure_from_the_learned_potential": {"lattice_angstrom": [[0.0, 5.472, 0.0], [-11.608, 0.0, 0.0], [-5.233, 2.715, 38.338]], "species": ["Zn", "Zn", "Zn", "Zn", "Zn", "Zn", "Zn", "Zn", "Zn", "Zn", "Zn", "Zn", "Zn", "Zn", "Zn", "Zn", "Zn", "Zn", "Al", "P", "P", "P", "Al", "Zn", "P", "P", "P", "Al", "Al", "Al", "Al", "Al", "Al", "P", "P", "P", "Al", "P", "Al", "P", "Al", "P", "Al", "P", "Al", "P", "Al", "P", "Al", "P", "Al", "P", "Al", "P", "Al", "P", "Al", "P", "Al", "P", "Al", "P", "Al", "P", "Al", "P", "Al", "P", "Al", "P", "Al", "P", "Al", "P", "Al", "P", "Al", "P", "P", "P", "P", "Al", "Al", "Al", "Al", "Al", "Al", "P", "P", "P", "Zn", "P", "P", "P", "Al", "Al", "Zn", "Zn", "Zn", "Zn", "Zn", "Zn", "Zn", "Zn", "Zn", "Zn", "Zn", "Zn", "Zn", "Zn", "Zn", "Zn", "Zn", "Zn", "Zn", "Zn", "Zn", "Zn", "Zn", "Zn", "Zn", "Zn", "Zn", "Zn", "Zn", "Zn", "Zn", "Zn", "Zn", "Zn", "Zn", "Zn", "Zn", "Zn"], "cartesian_positions_angstrom": [[-9.063, 2.529, -16.073], [-6.436, 2.601, -16.088], [-4.158, 1.092, -15.923], [-1.967, 2.519, -16.007], [-11.329, 1.114, -15.87], [-11.338, 3.811, -15.7], [-6.41, 5.234, -15.498], [-4.172, 3.814, -15.647], [-9.048, 5.164, -15.479], [-1.963, 5.215, -15.523], [-5.621, 1.63, -13.876], [-9.862, 1.569, -13.845], [-7.755, 2.954, -13.858], [-0.693, 2.391, -13.646], [-11.724, 5.351, -13.563], [-3.22, 2.436, -13.602], [-3.796, 5.388, -13.561], [-7.722, 0.284, -13.298], [-5.791, 2.791, -11.621], [-3.864, 4.154, -11.618], [-7.723, 4.17, -11.558], [0.022, 4.135, -11.617], [-9.657, 2.782, -11.62], [-1.922, 2.8, -11.425], [-5.785, 1.388, -9.708], [-1.924, 1.35, -9.653], [-9.678, 1.386, -9.703], [-0.007, 5.482, -9.663], [-3.845, 5.488, -9.656], [-7.731, 5.529, -9.621], [-1.928, 2.724, -7.734], [-5.794, 2.744, -7.743], [-9.671, 2.746, -7.743], [-3.864, 4.101, -7.741], [0.007, 4.104, -7.742], [-7.731, 4.11, -7.734], [0.002, 0.001, -5.803], [-1.931, 1.367, -5.798], [-7.734, 0.004, -5.795], [-9.668, 1.369, -5.814], [-3.866, 0.0, -5.803], [-5.801, 1.37, -5.812], [-9.673, 2.736, -3.869], [0.0, 4.104, -3.869], [-5.804, 2.736, -3.869], [-7.738, 4.104, -3.869], [-1.935, 2.736, -3.869], [-3.869, 4.104, -3.869], [-7.738, 0.0, -1.935], [-9.673, 1.368, -1.935], [-3.869, 0.0, -1.935], [-5.804, 1.368, -1.935], [0.0, 0.0, -1.935], [-1.935, 1.368, -1.935], [-5.804, 2.736, 0.0], [-7.738, 4.104, 0.0], [-1.935, 2.736, 0.0], [-3.869, 4.104, 0.0], [-9.673, 2.736, 0.0], [-11.608, 4.104, 0.0], [-3.869, 0.0, 1.935], [-5.804, 1.368, 1.935], [0.0, 0.0, 1.935], [-1.935, 1.368, 1.935], [-7.738, 0.0, 1.935], [-9.673, 1.368, 1.935], [-1.935, 2.736, 3.869], [-3.869, 4.104, 3.869], [-9.673, 2.736, 3.869], [-11.608, 4.104, 3.869], [-5.804, 2.736, 3.869], [-7.738, 4.104, 3.869], [-0.003, 0.001, 5.798], [-1.937, 1.367, 5.814], [-7.742, -0.005, 5.808], [-9.676, 1.365, 5.811], [-3.874, -0.004, 5.807], [-5.807, 1.362, 5.794], [-7.744, 4.094, 7.742], [-3.876, 4.095, 7.741], [-11.613, 4.105, 7.736], [-5.811, 2.713, 7.734], [-1.944, 2.739, 7.747], [-9.675, 2.738, 7.743], [-11.616, 5.518, 9.625], [-7.733, 5.473, 9.662], [-3.893, 5.476, 9.659], [-5.813, 1.337, 9.651], [-1.955, 1.376, 9.705], [-9.67, 1.375, 9.701], [-5.82, 2.8, 11.411], [-3.87, 4.143, 11.623], [-11.618, 4.155, 11.561], [-7.762, 4.127, 11.616], [-1.944, 2.779, 11.617], [-9.685, 2.767, 11.619], [-11.624, 0.276, 13.296], [-4.517, 2.429, 13.587], [-7.63, 5.32, 13.575], [-3.958, 5.379, 13.567], [-7.046, 2.364, 13.632], [0.012, 2.941, 13.849], [-2.122, 1.615, 13.869], [-9.485, 1.553, 13.841], [-5.781, 5.195, 15.524], [-1.336, 5.216, 15.491], [-3.571, 3.796, 15.646], [-10.3, 5.16, 15.48], [-8.018, 3.788, 15.696], [-5.776, 2.506, 15.998], [-8.018, 1.102, 15.872], [-3.585, 1.077, 15.918], [-10.299, 2.511, 16.062], [-1.31, 2.583, 16.086], [-4.918, 4.047, 17.943], [-2.265, 4.141, 17.87], [-7.242, 2.598, 18.164], [-9.436, 1.192, 18.23], [-0.01, 5.411, 17.759], [-7.175, 5.351, 17.978], [-4.871, 1.294, 18.152], [-9.431, 4.046, 17.886], [-0.005, 2.615, 18.303], [-2.278, 1.378, 18.173], [-5.807, 2.617, 20.358], [-3.546, 3.925, 20.106], [-8.06, 1.308, 20.396], [-10.715, 1.408, 20.471], [-1.368, 5.352, 20.032], [-8.106, 4.025, 20.179], [-5.735, 5.334, 20.168], [-10.7, 4.116, 20.161], [-1.361, 2.679, 20.578], [-3.55, 1.313, 20.448]]}, "structure_relaxed_in_r2scan": {"lattice_angstrom": [[0.0, 5.472, 0.0], [-11.608, 0.0, 0.0], [-5.283, 2.754, 38.192]], "species": ["Zn", "Zn", "Zn", "Zn", "Zn", "Zn", "Zn", "Zn", "Zn", "Zn", "Zn", "Zn", "Zn", "Zn", "Zn", "Zn", "Zn", "Zn", "Al", "P", "P", "P", "Al", "Zn", "P", "P", "P", "Al", "Al", "Al", "Al", "Al", "Al", "P", "P", "P", "Al", "P", "Al", "P", "Al", "P", "Al", "P", "Al", "P", "Al", "P", "Al", "P", "Al", "P", "Al", "P", "Al", "P", "Al", "P", "Al", "P", "Al", "P", "Al", "P", "Al", "P", "Al", "P", "Al", "P", "Al", "P", "Al", "P", "Al", "P", "Al", "P", "P", "P", "P", "Al", "Al", "Al", "Al", "Al", "Al", "P", "P", "P", "Zn", "P", "P", "P", "Al", "Al", "Zn", "Zn", "Zn", "Zn", "Zn", "Zn", "Zn", "Zn", "Zn", "Zn", "Zn", "Zn", "Zn", "Zn", "Zn", "Zn", "Zn", "Zn", "Zn", "Zn", "Zn", "Zn", "Zn", "Zn", "Zn", "Zn", "Zn", "Zn", "Zn", "Zn", "Zn", "Zn", "Zn", "Zn", "Zn", "Zn", "Zn", "Zn"], "cartesian_positions_angstrom": [[-9.033, 2.555, -16.029], [-6.411, 2.599, -16.05], [-4.159, 1.055, -15.858], [-1.961, 2.526, -15.923], [-11.338, 1.116, -15.867], [-11.318, 3.799, -15.736], [-6.393, 5.195, -15.501], [-4.149, 3.787, -15.647], [-9.08, 5.218, -15.523], [-1.949, 5.208, -15.671], [-5.609, 1.635, -13.852], [-9.857, 1.608, -13.852], [-7.726, 2.964, -13.849], [-0.689, 2.337, -13.588], [-11.637, 5.337, -13.606], [-3.176, 2.362, -13.586], [-3.811, 5.385, -13.542], [-7.726, 0.268, -13.353], [-5.817, 2.8, -11.609], [-3.884, 4.135, -11.624], [-7.755, 4.178, -11.584], [-0.016, 4.145, -11.641], [-9.697, 2.797, -11.626], [-1.947, 2.804, -11.407], [-5.798, 1.391, -9.702], [-1.939, 1.349, -9.639], [-9.689, 1.395, -9.708], [-0.018, 5.491, -9.678], [-3.859, 5.488, -9.669], [-7.745, 5.534, -9.634], [-1.936, 2.727, -7.736], [-5.802, 2.748, -7.75], [-9.679, 2.748, -7.752], [-3.872, 4.104, -7.745], [-0.001, 4.105, -7.752], [-7.74, 4.115, -7.743], [-0.0, -0.0, -5.81], [-1.934, 1.368, -5.795], [-7.74, 0.006, -5.801], [-9.674, 1.374, -5.815], [-3.87, 0.0, -5.808], [-5.805, 1.373, -5.813], [-9.673, 2.736, -3.869], [0.0, 4.104, -3.869], [-5.804, 2.736, -3.869], [-7.738, 4.104, -3.869], [-1.935, 2.736, -3.869], [-3.869, 4.104, -3.869], [-7.738, 0.0, -1.935], [-9.673, 1.368, -1.935], [-3.869, 0.0, -1.935], [-5.804, 1.368, -1.935], [0.0, 0.0, -1.935], [-1.935, 1.368, -1.935], [-5.804, 2.736, 0.0], [-7.738, 4.104, 0.0], [-1.935, 2.736, 0.0], [-3.869, 4.104, 0.0], [-9.673, 2.736, 0.0], [-11.608, 4.104, 0.0], [-3.869, 0.0, 1.935], [-5.804, 1.368, 1.935], [0.0, 0.0, 1.935], [-1.935, 1.368, 1.935], [-7.738, 0.0, 1.935], [-9.673, 1.368, 1.935], [-1.935, 2.736, 3.869], [-3.869, 4.104, 3.869], [-9.673, 2.736, 3.869], [-11.608, 4.104, 3.869], [-5.804, 2.736, 3.869], [-7.738, 4.104, 3.869], [0.001, 0.003, 5.805], [-1.933, 1.372, 5.816], [-7.738, -0.003, 5.815], [-9.672, 1.372, 5.818], [-3.869, -0.002, 5.812], [-5.804, 1.368, 5.798], [-7.737, 4.102, 7.758], [-3.867, 4.1, 7.751], [-11.605, 4.111, 7.749], [-5.803, 2.722, 7.744], [-1.936, 2.742, 7.757], [-9.666, 2.743, 7.76], [-11.601, 5.526, 9.645], [-7.72, 5.484, 9.69], [-3.879, 5.482, 9.68], [-5.799, 1.344, 9.65], [-1.939, 1.386, 9.712], [-9.658, 1.39, 9.718], [-5.789, 2.8, 11.421], [-3.852, 4.131, 11.64], [-11.59, 4.172, 11.599], [-7.723, 4.137, 11.656], [-1.92, 2.794, 11.626], [-9.649, 2.789, 11.641], [-11.616, 0.26, 13.375], [-4.556, 2.359, 13.606], [-7.716, 5.327, 13.626], [-3.922, 5.379, 13.564], [-7.04, 2.325, 13.61], [-0.006, 2.957, 13.872], [-2.125, 1.632, 13.877], [-9.483, 1.606, 13.876], [-5.785, 5.2, 15.699], [-1.336, 5.193, 15.531], [-3.582, 3.783, 15.679], [-10.26, 5.215, 15.549], [-8.022, 3.792, 15.765], [-5.77, 2.519, 15.955], [-8.001, 1.11, 15.898], [-3.573, 1.05, 15.889], [-10.304, 2.552, 16.062], [-1.318, 2.597, 16.079], [-4.922, 3.988, 17.95], [-2.298, 4.178, 17.863], [-7.265, 2.551, 18.05], [-9.454, 1.173, 18.148], [-0.026, 5.387, 17.768], [-7.202, 5.289, 18.028], [-4.901, 1.235, 18.074], [-9.439, 4.02, 17.91], [-0.019, 2.614, 18.234], [-2.298, 1.423, 18.122], [-5.802, 2.558, 20.207], [-3.55, 3.917, 20.09], [-8.083, 1.257, 20.284], [-10.707, 1.455, 20.369], [-1.38, 5.356, 19.996], [-8.102, 3.975, 20.163], [-5.739, 5.292, 20.187], [-10.708, 4.168, 20.108], [-1.372, 2.657, 20.461], [-3.566, 1.294, 20.32]]}}, {"contact_face": "(0001)", "contact_strains_percent": [1.5, -4.9], "area_angstrom2": 63.5, "formula": "Al38P39Zn60", "electron_barrier_eV": 0.89, "hole_barrier_eV": 1.37, "interface_energy_J_per_m2": 0.83, "rough_electron_barriers_at_the_semiconductors_upper_and_lower_faces_from_the_field_in_its_middle_eV": [0.65, 1.13], "k_mesh": [4, 4, 1], "largest_force_eV_per_angstrom": 0.056, "relaxation_settled": true, "thickest_mixed_layer_angstrom": 0.2, "contact_atoms": 60, "contact_atoms_over_3.6_angstrom_from_the_semiconductors": 43, "structure_from_the_learned_potential": {"lattice_angstrom": [[3.869, 5.472, 0.0], [-7.738, 5.472, 0.0], [-3.498, 1.152, 39.421]], "species": ["Zn", "Zn", "Zn", "Zn", "Zn", "Zn", "Zn", "Zn", "Zn", "Zn", "Zn", "Zn", "Zn", "Zn", "Zn", "Zn", "Zn", "Zn", "P", "P", "Al", "Al", "Zn", "P", "P", "P", "P", "Al", "Al", "Al", "Al", "Al", "Al", "P", "P", "P", "Al", "P", "Al", "P", "Al", "P", "Al", "P", "Al", "P", "Al", "P", "Al", "P", "Al", "P", "Al", "P", "Al", "P", "Al", "P", "Al", "P", "Al", "P", "Al", "P", "Al", "P", "Al", "P", "Al", "P", "Al", "P", "Al", "P", "Al", "P", "Al", "P", "P", "P", "P", "Al", "Al", "Al", "Al", "Al", "Al", "P", "P", "P", "P", "P", "P", "Al", "Al", "Al", "Zn", "Zn", "Zn", "Zn", "Zn", "Zn", "Zn", "Zn", "Zn", "Zn", "Zn", "Zn", "Zn", "Zn", "Zn", "Zn", "Zn", "Zn", "Zn", "Zn", "Zn", "Zn", "Zn", "Zn", "Zn", "Zn", "Zn", "Zn", "Zn", "Zn", "Zn", "Zn", "Zn", "Zn", "Zn", "Zn", "Zn", "Zn", "Zn", "Zn", "Zn"], "cartesian_positions_angstrom": [[1.19, 1.931, -16.362], [0.318, 6.81, -16.18], [2.866, 5.829, -15.885], [-2.118, 8.009, -16.424], [-3.787, 3.801, -15.302], [-4.433, 8.814, -15.373], [-1.371, 2.894, -16.308], [-4.059, 6.31, -15.807], [-6.23, 4.869, -15.354], [-1.702, 5.274, -15.383], [0.797, 4.303, -15.356], [-5.589, 6.904, -13.866], [1.556, 7.182, -13.975], [-1.288, 7.584, -13.976], [-0.035, 2.692, -13.592], [-4.002, 11.027, -13.431], [-3.176, 5.992, -13.215], [-0.182, 5.518, -13.186], [-3.8, 4.258, -11.726], [-3.897, 9.611, -11.638], [-5.748, 8.179, -11.622], [-1.988, 2.78, -11.586], [-1.896, 8.38, -11.57], [0.016, 4.056, -11.418], [-5.791, 6.812, -9.693], [1.927, 6.841, -9.687], [-1.916, 6.898, -9.726], [-3.878, 10.935, -9.692], [-3.816, 5.488, -9.695], [-0.025, 5.527, -9.565], [-1.925, 8.216, -7.765], [-5.794, 8.2, -7.756], [-1.935, 2.746, -7.74], [-3.858, 4.118, -7.754], [-3.868, 9.579, -7.748], [0.007, 4.098, -7.699], [-3.861, 5.475, -5.81], [-1.932, 6.853, -5.813], [-7.736, 5.471, -5.809], [-5.8, 6.838, -5.81], [-0.002, 5.483, -5.785], [-1.931, 1.368, -5.807], [-1.935, 8.208, -3.869], [-3.869, 4.104, -3.869], [1.935, 2.736, -3.869], [-3.869, 9.576, -3.869], [-1.935, 2.736, -3.869], [0.0, 4.104, -3.869], [-3.869, 5.472, -1.935], [-1.935, 6.84, -1.935], [-7.738, 5.472, -1.935], [-5.804, 6.84, -1.935], [0.0, 5.472, -1.935], [-1.935, 1.368, -1.935], [-1.935, 8.208, 0.0], [-3.869, 4.104, 0.0], [-5.804, 8.208, 0.0], [-3.869, 9.576, 0.0], [-1.935, 2.736, 0.0], [0.0, 4.104, 0.0], [-3.869, 5.472, 1.935], [-1.935, 6.84, 1.935], [-7.738, 5.472, 1.935], [-5.804, 6.84, 1.935], [0.0, 5.472, 1.935], [-1.935, 1.368, 1.935], [-1.935, 8.208, 3.869], [-3.869, 4.104, 3.869], [-5.804, 8.208, 3.869], [-3.869, 9.576, 3.869], [-1.935, 2.736, 3.869], [0.0, 4.104, 3.869], [-3.873, 5.474, 5.789], [-1.938, 6.838, 5.811], [-7.739, 5.474, 5.801], [-5.804, 6.843, 5.821], [-0.005, 5.472, 5.791], [-1.939, 1.364, 5.814], [-3.879, 4.095, 7.714], [-0.011, 4.087, 7.715], [-3.866, 9.581, 7.742], [-1.944, 8.206, 7.746], [-5.802, 8.213, 7.762], [-1.946, 2.723, 7.756], [-3.888, 5.489, 9.609], [-0.024, 5.478, 9.605], [-3.854, 10.942, 9.672], [-1.957, 6.828, 9.697], [1.93, 6.8, 9.703], [-5.806, 6.868, 9.739], [-3.871, 4.049, 11.467], [-0.073, 4.089, 11.514], [-3.848, 9.637, 11.634], [-1.964, 8.194, 11.632], [-5.785, 8.266, 11.675], [-1.976, 2.653, 11.663], [-0.146, 5.598, 13.268], [-7.389, 5.578, 13.458], [-4.058, 5.202, 13.432], [0.224, 2.743, 13.741], [-0.35, 8.039, 13.85], [-5.239, 7.254, 14.033], [-2.686, 7.233, 13.989], [1.938, 6.925, 14.0], [1.227, 4.633, 15.342], [-5.803, 5.122, 15.47], [-4.033, 9.015, 15.635], [-3.336, 4.079, 15.671], [-1.309, 5.671, 15.612], [-0.907, 3.183, 16.01], [3.334, 6.054, 15.948], [-3.709, 6.56, 16.552], [-1.637, 8.139, 16.332], [0.856, 7.058, 16.512], [-6.189, 7.595, 16.476], [-0.488, 7.517, 18.754], [-4.678, 4.592, 17.99], [-7.144, 5.565, 18.236], [-1.875, 0.979, 19.025], [-2.547, 5.923, 19.151], [-5.087, 7.016, 18.985], [0.221, 2.615, 18.62], [-2.206, 3.556, 18.219], [-2.96, 8.484, 18.557], [2.375, 4.128, 17.959], [-0.124, 5.091, 17.969], [0.676, 6.756, 21.32], [-3.488, 3.85, 20.561], [-6.029, 4.852, 20.569], [3.147, 5.746, 21.599], [-1.396, 5.212, 21.604], [-3.992, 6.141, 21.61], [-6.408, 7.304, 21.259], [-1.037, 2.806, 20.819], [-1.778, 7.748, 21.007], [-4.206, 8.758, 20.841], [1.056, 4.372, 20.473]]}, "structure_relaxed_in_r2scan": {"lattice_angstrom": [[3.869, 5.472, 0.0], [-7.738, 5.472, 0.0], [-3.506, 1.349, 39.511]], "species": ["Zn", "Zn", "Zn", "Zn", "Zn", "Zn", "Zn", "Zn", "Zn", "Zn", "Zn", "Zn", "Zn", "Zn", "Zn", "Zn", "Zn", "Zn", "P", "P", "Al", "Al", "Zn", "P", "P", "P", "P", "Al", "Al", "Al", "Al", "Al", "Al", "P", "P", "P", "Al", "P", "Al", "P", "Al", "P", "Al", "P", "Al", "P", "Al", "P", "Al", "P", "Al", "P", "Al", "P", "Al", "P", "Al", "P", "Al", "P", "Al", "P", "Al", "P", "Al", "P", "Al", "P", "Al", "P", "Al", "P", "Al", "P", "Al", "P", "Al", "P", "P", "P", "P", "Al", "Al", "Al", "Al", "Al", "Al", "P", "P", "P", "P", "P", "P", "Al", "Al", "Al", "Zn", "Zn", "Zn", "Zn", "Zn", "Zn", "Zn", "Zn", "Zn", "Zn", "Zn", "Zn", "Zn", "Zn", "Zn", "Zn", "Zn", "Zn", "Zn", "Zn", "Zn", "Zn", "Zn", "Zn", "Zn", "Zn", "Zn", "Zn", "Zn", "Zn", "Zn", "Zn", "Zn", "Zn", "Zn", "Zn", "Zn", "Zn", "Zn", "Zn", "Zn"], "cartesian_positions_angstrom": [[1.14, 1.935, -16.328], [0.316, 6.844, -16.207], [2.865, 5.84, -15.896], [-2.126, 7.959, -16.39], [-3.791, 3.832, -15.229], [-4.433, 8.823, -15.312], [-1.386, 2.954, -16.161], [-4.105, 6.329, -15.834], [-6.233, 4.868, -15.477], [-1.743, 5.385, -15.469], [0.789, 4.357, -15.371], [-5.531, 6.874, -13.838], [1.52, 7.123, -13.924], [-1.244, 7.586, -13.943], [-0.01, 2.602, -13.66], [-3.876, 10.963, -13.474], [-3.155, 6.032, -13.208], [-0.246, 5.458, -13.232], [-3.804, 4.276, -11.727], [-3.899, 9.618, -11.634], [-5.743, 8.189, -11.608], [-2.007, 2.786, -11.561], [-1.9, 8.385, -11.564], [0.002, 4.03, -11.453], [-5.787, 6.817, -9.687], [1.926, 6.834, -9.676], [-1.907, 6.898, -9.715], [-3.871, 10.942, -9.697], [-3.806, 5.498, -9.699], [-0.025, 5.516, -9.582], [-1.922, 8.217, -7.765], [-5.79, 8.206, -7.756], [-1.94, 2.744, -7.74], [-3.858, 4.123, -7.757], [-3.863, 9.583, -7.75], [0.006, 4.093, -7.707], [-3.861, 5.476, -5.813], [-1.93, 6.854, -5.811], [-7.734, 5.47, -5.813], [-5.799, 6.842, -5.809], [-0.001, 5.48, -5.793], [-1.931, 1.369, -5.804], [-1.935, 8.208, -3.869], [-3.869, 4.104, -3.869], [1.935, 2.736, -3.869], [-3.869, 9.576, -3.869], [-1.935, 2.736, -3.869], [0.0, 4.104, -3.869], [-3.869, 5.472, -1.935], [-1.935, 6.84, -1.935], [-7.738, 5.472, -1.935], [-5.804, 6.84, -1.935], [0.0, 5.472, -1.935], [-1.935, 1.368, -1.935], [-1.935, 8.208, 0.0], [-3.869, 4.104, 0.0], [-5.804, 8.208, 0.0], [-3.869, 9.576, 0.0], [-1.935, 2.736, 0.0], [0.0, 4.104, 0.0], [-3.869, 5.472, 1.935], [-1.935, 6.84, 1.935], [-7.738, 5.472, 1.935], [-5.804, 6.84, 1.935], [0.0, 5.472, 1.935], [-1.935, 1.368, 1.935], [-1.935, 8.208, 3.869], [-3.869, 4.104, 3.869], [-5.804, 8.208, 3.869], [-3.869, 9.576, 3.869], [-1.935, 2.736, 3.869], [0.0, 4.104, 3.869], [-3.873, 5.475, 5.787], [-1.937, 6.84, 5.807], [-7.736, 5.475, 5.799], [-5.802, 6.848, 5.817], [-0.003, 5.472, 5.791], [-1.937, 1.366, 5.81], [-3.875, 4.1, 7.71], [-0.009, 4.086, 7.712], [-3.861, 9.588, 7.74], [-1.94, 8.21, 7.74], [-5.796, 8.219, 7.756], [-1.946, 2.725, 7.75], [-3.883, 5.497, 9.605], [-0.019, 5.469, 9.609], [-3.845, 10.952, 9.672], [-1.945, 6.83, 9.677], [1.929, 6.798, 9.68], [-5.797, 6.88, 9.719], [-3.868, 4.056, 11.456], [-0.072, 4.059, 11.519], [-3.828, 9.642, 11.63], [-1.944, 8.208, 11.605], [-5.759, 8.272, 11.657], [-1.992, 2.645, 11.644], [-0.14, 5.514, 13.303], [-7.355, 5.514, 13.492], [-4.064, 5.125, 13.472], [0.255, 2.703, 13.744], [-0.316, 7.967, 13.875], [-5.212, 7.22, 13.994], [-2.691, 7.214, 13.952], [1.959, 6.865, 13.937], [1.227, 4.616, 15.361], [-5.801, 5.152, 15.524], [-4.027, 8.982, 15.554], [-3.314, 4.08, 15.669], [-1.319, 5.679, 15.622], [-0.92, 3.168, 15.976], [3.313, 6.028, 15.934], [-3.725, 6.567, 16.614], [-1.64, 8.139, 16.298], [0.846, 7.05, 16.476], [-6.221, 7.606, 16.435], [-0.486, 7.507, 18.802], [-4.703, 4.572, 17.994], [-7.146, 5.592, 18.24], [-1.85, 0.977, 19.063], [-2.548, 5.916, 19.155], [-5.086, 7.002, 19.019], [0.219, 2.618, 18.668], [-2.233, 3.544, 18.204], [-2.971, 8.483, 18.507], [2.385, 4.104, 17.956], [-0.118, 5.09, 17.94], [0.683, 6.8, 21.396], [-3.514, 3.864, 20.61], [-6.061, 4.886, 20.706], [3.148, 5.766, 21.638], [-1.401, 5.268, 21.665], [-3.961, 6.194, 21.673], [-6.398, 7.361, 21.333], [-1.041, 2.83, 20.923], [-1.815, 7.785, 21.041], [-4.253, 8.807, 20.829], [1.008, 4.416, 20.501]]}}, {"contact_face": "(0001)", "contact_strains_percent": [-1.8, -3.8], "area_angstrom2": 84.7, "formula": "Al51P52Zn91", "electron_barrier_eV": 0.84, "hole_barrier_eV": 1.41, "interface_energy_J_per_m2": 0.98, "k_mesh": [4, 2, 1], "largest_force_eV_per_angstrom": 0.065, "relaxation_settled": true, "thickest_mixed_layer_angstrom": 0.4, "contact_atoms": 91, "contact_atoms_over_3.6_angstrom_from_the_semiconductors": 64, "structure_from_the_learned_potential": {"lattice_angstrom": [[-7.738, 0.0, 0.0], [-3.869, -10.944, 0.0], [-0.106, 3.479, 41.478]], "species": ["Zn", "Zn", "Zn", "Zn", "Zn", "Zn", "Zn", "Zn", "Zn", "Zn", "Zn", "Zn", "Zn", "Zn", "Zn", "Zn", "Zn", "Zn", "Zn", "Zn", "Zn", "Zn", "Zn", "Zn", "Zn", "Zn", "Zn", "Zn", "Zn", "Zn", "Al", "Al", "P", "P", "P", "P", "Al", "Zn", "P", "P", "P", "P", "Al", "Al", "Al", "Al", "Al", "Al", "Al", "Al", "P", "P", "P", "P", "Al", "P", "Al", "P", "Al", "P", "Al", "P", "Al", "P", "Al", "P", "Al", "P", "Al", "P", "Al", "P", "Al", "P", "Al", "P", "Al", "P", "Al", "P", "Al", "P", "Al", "P", "Al", "P", "Al", "P", "Al", "P", "Al", "P", "Al", "P", "Al", "P", "Al", "P", "Al", "P", "Al", "P", "Al", "P", "Al", "P", "Al", "P", "Al", "P", "P", "P", "P", "P", "Al", "Al", "Al", "Al", "Al", "Al", "P", "Al", "Al", "P", "P", "P", "P", "P", "P", "Al", "P", "Al", "Al", "Al", "Zn", "Zn", "Zn", "Zn", "Zn", "Zn", "Zn", "Zn", "Zn", "Zn", "Zn", "Zn", "Zn", "Zn", "Zn", "Zn", "Zn", "Zn", "Zn", "Zn", "Zn", "Zn", "Zn", "Zn", "Zn", "Zn", "Zn", "Zn", "Zn", "Zn", "Zn", "Zn", "Zn", "Zn", "Zn", "Zn", "Zn", "Zn", "Zn", "Zn", "Zn", "Zn", "Zn", "Zn", "Zn", "Zn", "Zn", "Zn", "Zn", "Zn", "Zn", "Zn", "Zn", "Zn", "Zn", "Zn", "Zn", "Zn", "Zn", "Zn"], "cartesian_positions_angstrom": [[-9.652, -7.679, -16.974], [-1.9, -3.263, -17.037], [-3.232, -5.516, -17.05], [-8.323, -5.518, -17.088], [-5.773, -5.633, -17.257], [-3.191, -1.044, -16.731], [-5.776, -9.758, -16.95], [-0.61, -1.035, -16.631], [-5.772, -1.092, -16.652], [-10.954, -9.825, -16.92], [-8.332, -9.822, -16.822], [-4.512, -3.341, -16.797], [-7.039, -3.345, -16.803], [-7.094, -7.596, -16.259], [-4.459, -7.609, -16.256], [-9.658, -6.269, -14.622], [-1.933, -1.803, -14.517], [-8.377, -4.069, -14.584], [-3.199, -4.069, -14.56], [-9.664, -10.628, -14.358], [-5.792, -8.578, -14.194], [-7.102, -1.885, -14.173], [-4.484, -1.884, -14.188], [-5.792, -4.067, -14.094], [-8.377, -8.476, -14.126], [-3.207, -8.472, -14.093], [-7.109, -6.17, -13.783], [-4.48, -6.172, -13.788], [-7.116, -10.656, -13.436], [-4.472, -10.655, -13.452], [-5.794, -2.53, -11.702], [-9.654, -8.174, -11.596], [-3.832, -1.214, -11.618], [-7.763, -1.22, -11.629], [-7.704, -6.857, -11.57], [-3.877, -6.866, -11.576], [-5.794, -8.247, -11.507], [-1.93, -2.44, -11.165], [-5.795, -4.038, -9.82], [-1.926, -4.144, -9.654], [-9.665, -9.554, -9.679], [-5.796, -9.62, -9.617], [-3.878, -5.438, -9.686], [-7.712, -5.435, -9.682], [-3.887, 0.017, -9.623], [-7.706, 0.018, -9.631], [-5.797, -2.749, -7.781], [-1.929, -2.767, -7.723], [-9.668, -8.161, -7.747], [-5.798, -8.194, -7.715], [-3.88, -6.81, -7.748], [-7.716, -6.811, -7.746], [-7.73, -1.389, -7.734], [-3.864, -1.389, -7.729], [-7.73, -5.467, -5.797], [-9.67, -9.561, -5.824], [-3.872, -5.467, -5.797], [-5.8, -9.583, -5.8], [-3.873, 0.0, -5.803], [-5.801, -4.098, -5.824], [0.01, -0.001, -5.805], [-1.931, -4.113, -5.786], [-5.804, -2.736, -3.869], [-7.738, -6.84, -3.869], [-1.935, -2.736, -3.869], [-3.869, -6.84, -3.869], [-5.804, -8.208, -3.869], [-3.869, -1.368, -3.869], [-9.673, -8.208, -3.869], [-7.738, -1.368, -3.869], [-3.869, 0.0, -1.935], [-5.804, -4.104, -1.935], [0.0, 0.0, -1.935], [-1.935, -4.104, -1.935], [-3.869, -5.472, -1.935], [-5.804, -9.576, -1.935], [-7.738, -5.472, -1.935], [-9.673, -9.576, -1.935], [-5.804, -8.208, 0.0], [-3.869, -1.368, 0.0], [-9.673, -8.208, 0.0], [-7.738, -1.368, 0.0], [-1.935, -2.736, 0.0], [-3.869, -6.84, 0.0], [-5.804, -2.736, 0.0], [-7.738, -6.84, 0.0], [-3.869, -5.472, 1.935], [-5.804, -9.576, 1.935], [-7.738, -5.472, 1.935], [-9.673, -9.576, 1.935], [0.0, 0.0, 1.935], [-1.935, -4.104, 1.935], [-3.869, 0.0, 1.935], [-5.804, -4.104, 1.935], [-1.935, -2.736, 3.869], [-3.869, -6.84, 3.869], [-5.804, -2.736, 3.869], [-7.738, -6.84, 3.869], [-9.673, -8.208, 3.869], [-7.738, -1.368, 3.869], [-5.804, -8.208, 3.869], [-3.869, -1.368, 3.869], [-0.008, 0.001, 5.796], [-1.939, -4.115, 5.812], [-3.869, -0.001, 5.801], [-5.806, -4.106, 5.812], [-7.738, -5.469, 5.799], [-9.676, -9.578, 5.802], [-3.877, -5.471, 5.799], [-5.808, -9.566, 5.826], [-7.753, -1.41, 7.699], [-3.87, -1.407, 7.715], [-3.873, -6.814, 7.746], [-7.746, -6.811, 7.748], [-9.678, -8.179, 7.715], [-5.811, -8.182, 7.763], [-5.812, -2.762, 7.768], [-1.943, -2.774, 7.767], [-7.745, -0.016, 9.583], [-3.869, 0.005, 9.591], [-9.681, -9.623, 9.587], [-3.883, -5.466, 9.7], [-7.757, -5.46, 9.701], [-5.808, -9.6, 9.685], [-5.818, -4.106, 9.75], [-1.953, -4.074, 9.789], [-3.888, -6.93, 11.553], [-7.769, -6.913, 11.562], [-7.701, -1.246, 11.566], [-9.692, -8.307, 11.527], [-3.935, -1.258, 11.578], [-5.832, -8.286, 11.664], [-5.832, -2.721, 11.697], [-1.917, -2.582, 11.677], [-8.508, -10.534, 13.304], [-11.072, -10.618, 13.36], [-3.332, -6.16, 13.719], [-8.464, -6.158, 13.708], [-2.017, -3.979, 13.926], [-7.156, -3.874, 13.914], [-4.682, -3.941, 14.03], [-5.88, -10.478, 13.857], [-4.575, -8.384, 14.293], [-7.211, -8.386, 14.239], [-3.328, -1.771, 14.065], [-9.769, -8.472, 14.275], [-8.508, -1.64, 14.622], [-5.888, -1.496, 14.685], [-5.911, -6.174, 14.592], [-3.3, -4.819, 16.181], [-8.426, -4.798, 16.163], [-11.021, -9.194, 16.495], [-8.478, -9.124, 16.545], [-7.164, -2.517, 16.745], [-4.538, -2.55, 16.68], [-3.284, -0.356, 16.268], [-5.885, -9.146, 16.638], [-0.744, -0.332, 17.219], [-7.196, -6.899, 16.974], [-4.546, -6.919, 16.948], [-1.991, -2.65, 16.903], [-5.855, -4.708, 16.788], [-9.742, -6.846, 17.061], [-5.797, -0.308, 17.308], [-5.919, -10.693, 19.637], [-8.463, -10.668, 19.82], [-3.347, -1.885, 19.05], [-11.063, -10.656, 19.787], [-5.912, -1.966, 19.344], [-4.583, -4.164, 19.144], [-8.51, -1.964, 19.356], [-7.288, -4.183, 18.946], [-5.91, -6.334, 19.518], [-2.055, -4.145, 19.65], [-8.47, -6.339, 19.624], [-7.202, -8.551, 19.081], [-3.338, -6.349, 19.574], [-9.764, -8.566, 19.128], [-4.602, -8.566, 19.04], [-5.89, -9.207, 21.891], [-8.464, -9.21, 22.407], [-3.318, -0.487, 22.103], [-11.073, -9.201, 22.462], [-5.89, -0.48, 22.092], [-4.576, -2.69, 21.592], [-0.732, -0.474, 22.044], [-7.191, -2.701, 21.66], [-5.892, -4.836, 21.986], [-2.019, -2.69, 22.0], [-8.436, -4.865, 22.259], [-7.184, -7.049, 22.007], [-3.339, -4.855, 22.197], [-9.77, -7.106, 21.817], [-4.605, -7.046, 22.003]]}, "structure_relaxed_in_r2scan": {"lattice_angstrom": [[-7.738, 0.0, 0.0], [-3.869, -10.944, 0.0], [-0.127, 3.572, 41.196]], "species": ["Zn", "Zn", "Zn", "Zn", "Zn", "Zn", "Zn", "Zn", "Zn", "Zn", "Zn", "Zn", "Zn", "Zn", "Zn", "Zn", "Zn", "Zn", "Zn", "Zn", "Zn", "Zn", "Zn", "Zn", "Zn", "Zn", "Zn", "Zn", "Zn", "Zn", "Al", "Al", "P", "P", "P", "P", "Al", "Zn", "P", "P", "P", "P", "Al", "Al", "Al", "Al", "Al", "Al", "Al", "Al", "P", "P", "P", "P", "Al", "P", "Al", "P", "Al", "P", "Al", "P", "Al", "P", "Al", "P", "Al", "P", "Al", "P", "Al", "P", "Al", "P", "Al", "P", "Al", "P", "Al", "P", "Al", "P", "Al", "P", "Al", "P", "Al", "P", "Al", "P", "Al", "P", "Al", "P", "Al", "P", "Al", "P", "Al", "P", "Al", "P", "Al", "P", "Al", "P", "Al", "P", "Al", "P", "P", "P", "P", "P", "Al", "Al", "Al", "Al", "Al", "Al", "P", "Al", "Al", "P", "P", "P", "P", "P", "P", "Al", "P", "Al", "Al", "Al", "Zn", "Zn", "Zn", "Zn", "Zn", "Zn", "Zn", "Zn", "Zn", "Zn", "Zn", "Zn", "Zn", "Zn", "Zn", "Zn", "Zn", "Zn", "Zn", "Zn", "Zn", "Zn", "Zn", "Zn", "Zn", "Zn", "Zn", "Zn", "Zn", "Zn", "Zn", "Zn", "Zn", "Zn", "Zn", "Zn", "Zn", "Zn", "Zn", "Zn", "Zn", "Zn", "Zn", "Zn", "Zn", "Zn", "Zn", "Zn", "Zn", "Zn", "Zn", "Zn", "Zn", "Zn", "Zn", "Zn", "Zn", "Zn", "Zn", "Zn"], "cartesian_positions_angstrom": [[-9.625, -7.72, -16.822], [-1.893, -3.337, -16.957], [-3.213, -5.551, -16.975], [-8.311, -5.542, -16.918], [-5.761, -5.59, -17.032], [-3.177, -1.125, -16.903], [-5.756, -9.846, -16.829], [-0.583, -1.123, -16.744], [-5.757, -1.142, -16.903], [-10.948, -9.869, -16.784], [-8.306, -9.886, -16.729], [-4.494, -3.353, -16.812], [-7.024, -3.357, -16.83], [-7.047, -7.658, -16.347], [-4.474, -7.648, -16.303], [-9.669, -6.277, -14.582], [-1.934, -1.809, -14.558], [-8.383, -4.079, -14.542], [-3.209, -4.084, -14.541], [-9.67, -10.697, -14.537], [-5.796, -8.574, -14.191], [-7.099, -1.915, -14.189], [-4.497, -1.911, -14.248], [-5.796, -4.112, -14.147], [-8.388, -8.525, -14.239], [-3.197, -8.52, -14.212], [-7.123, -6.214, -13.809], [-4.467, -6.208, -13.81], [-7.138, -10.697, -13.538], [-4.468, -10.684, -13.54], [-5.804, -2.475, -11.664], [-9.678, -8.123, -11.597], [-3.834, -1.191, -11.654], [-7.786, -1.197, -11.666], [-7.714, -6.844, -11.57], [-3.912, -6.859, -11.575], [-5.822, -8.21, -11.45], [-1.944, -2.449, -11.225], [-5.808, -4.021, -9.815], [-1.94, -4.127, -9.671], [-9.675, -9.54, -9.697], [-5.81, -9.625, -9.602], [-3.891, -5.428, -9.695], [-7.726, -5.423, -9.689], [-3.903, 0.016, -9.641], [-7.712, 0.022, -9.653], [-5.807, -2.74, -7.784], [-1.938, -2.755, -7.746], [-9.677, -8.154, -7.762], [-5.807, -8.19, -7.717], [-3.89, -6.804, -7.752], [-7.725, -6.804, -7.75], [-7.738, -1.378, -7.744], [-3.876, -1.379, -7.733], [-7.737, -5.465, -5.801], [-9.675, -9.554, -5.83], [-3.874, -5.464, -5.802], [-5.804, -9.579, -5.799], [-3.878, 0.002, -5.807], [-5.805, -4.094, -5.825], [0.006, -0.0, -5.811], [-1.936, -4.101, -5.797], [-5.804, -2.736, -3.869], [-7.738, -6.84, -3.869], [-1.935, -2.736, -3.869], [-3.869, -6.84, -3.869], [-5.804, -8.208, -3.869], [-3.869, -1.368, -3.869], [-9.673, -8.208, -3.869], [-7.738, -1.368, -3.869], [-3.869, 0.0, -1.935], [-5.804, -4.104, -1.935], [0.0, 0.0, -1.935], [-1.935, -4.104, -1.935], [-3.869, -5.472, -1.935], [-5.804, -9.576, -1.935], [-7.738, -5.472, -1.935], [-9.673, -9.576, -1.935], [-5.804, -8.208, 0.0], [-3.869, -1.368, 0.0], [-9.673, -8.208, 0.0], [-7.738, -1.368, 0.0], [-1.935, -2.736, 0.0], [-3.869, -6.84, 0.0], [-5.804, -2.736, 0.0], [-7.738, -6.84, 0.0], [-3.869, -5.472, 1.935], [-5.804, -9.576, 1.935], [-7.738, -5.472, 1.935], [-9.673, -9.576, 1.935], [0.0, 0.0, 1.935], [-1.935, -4.104, 1.935], [-3.869, 0.0, 1.935], [-5.804, -4.104, 1.935], [-1.935, -2.736, 3.869], [-3.869, -6.84, 3.869], [-5.804, -2.736, 3.869], [-7.738, -6.84, 3.869], [-9.673, -8.208, 3.869], [-7.738, -1.368, 3.869], [-5.804, -8.208, 3.869], [-3.869, -1.368, 3.869], [-0.007, -0.003, 5.807], [-1.938, -4.111, 5.82], [-3.869, -0.006, 5.811], [-5.808, -4.101, 5.823], [-7.738, -5.474, 5.81], [-9.675, -9.576, 5.807], [-3.876, -5.472, 5.806], [-5.808, -9.564, 5.833], [-7.752, -1.409, 7.72], [-3.87, -1.41, 7.728], [-3.872, -6.814, 7.756], [-7.747, -6.811, 7.768], [-9.679, -8.185, 7.731], [-5.81, -8.187, 7.782], [-5.812, -2.767, 7.795], [-1.941, -2.776, 7.786], [-7.756, -0.02, 9.618], [-3.866, -0.014, 9.622], [-9.68, -9.642, 9.593], [-3.865, -5.467, 9.716], [-7.762, -5.469, 9.737], [-5.811, -9.597, 9.711], [-5.811, -4.115, 9.784], [-1.944, -4.062, 9.817], [-3.841, -6.934, 11.554], [-7.794, -6.93, 11.591], [-7.693, -1.258, 11.616], [-9.69, -8.339, 11.536], [-3.927, -1.234, 11.634], [-5.818, -8.2, 11.631], [-5.804, -2.693, 11.705], [-1.948, -2.556, 11.7], [-8.415, -10.58, 13.44], [-11.056, -10.601, 13.418], [-3.306, -6.202, 13.764], [-8.406, -6.198, 13.79], [-1.988, -4.051, 14.002], [-7.108, -3.965, 14.189], [-4.618, -3.972, 14.147], [-5.835, -10.577, 14.4], [-4.544, -8.433, 14.341], [-7.174, -8.441, 14.378], [-3.281, -1.791, 14.293], [-9.733, -8.474, 14.353], [-8.426, -1.785, 14.281], [-5.853, -1.612, 14.58], [-5.834, -6.222, 14.533], [-3.315, -4.793, 16.384], [-8.504, -4.764, 16.452], [-11.048, -9.103, 16.64], [-8.522, -9.104, 16.719], [-7.224, -2.532, 16.646], [-4.583, -2.563, 16.661], [-3.351, -0.342, 16.686], [-5.893, -9.12, 16.772], [-0.739, -0.351, 17.009], [-7.24, -6.922, 16.701], [-4.594, -6.91, 16.93], [-2.044, -2.592, 16.904], [-5.912, -4.723, 16.717], [-9.771, -6.856, 17.144], [-5.906, -0.334, 17.032], [-5.906, -10.662, 19.376], [-8.469, -10.663, 19.371], [-3.323, -1.922, 19.274], [-11.052, -10.658, 19.507], [-5.902, -1.946, 19.298], [-4.583, -4.132, 18.99], [-8.48, -1.93, 19.389], [-7.218, -4.121, 19.001], [-5.9, -6.279, 19.463], [-2.034, -4.122, 19.436], [-8.461, -6.263, 19.584], [-7.195, -8.451, 19.12], [-3.331, -6.271, 19.563], [-9.768, -8.479, 19.303], [-4.597, -8.471, 19.201], [-5.891, -9.17, 21.706], [-8.479, -9.186, 21.872], [-3.328, -0.436, 21.814], [-11.075, -9.179, 21.96], [-5.896, -0.447, 21.904], [-4.603, -2.655, 21.649], [-0.741, -0.443, 21.885], [-7.191, -2.653, 21.681], [-5.896, -4.798, 21.812], [-2.025, -2.643, 21.807], [-8.444, -4.806, 22.125], [-7.185, -6.993, 21.867], [-3.34, -4.802, 22.056], [-9.77, -6.994, 21.889], [-4.615, -6.991, 21.925]]}}, {"contact_face": "(0001)", "contact_strains_percent": [1.5, -4.9], "area_angstrom2": 63.5, "formula": "Al38P39Zn59", "electron_barrier_eV": 0.87, "hole_barrier_eV": 1.38, "interface_energy_J_per_m2": 0.95, "rough_electron_barriers_at_the_semiconductors_upper_and_lower_faces_from_the_field_in_its_middle_eV": [1.01, 0.74], "k_mesh": [4, 4, 1], "largest_force_eV_per_angstrom": 0.061, "relaxation_settled": true, "thickest_mixed_layer_angstrom": 0.1, "contact_atoms": 59, "contact_atoms_over_3.6_angstrom_from_the_semiconductors": 43, "structure_from_the_learned_potential": {"lattice_angstrom": [[3.869, 5.472, 0.0], [-7.738, 5.472, 0.0], [1.416, -1.554, 39.146]], "species": ["Zn", "Zn", "Zn", "Zn", "Zn", "Zn", "Zn", "Zn", "Zn", "Zn", "Zn", "Zn", "Zn", "Zn", "Zn", "Zn", "Zn", "Zn", "Zn", "Al", "Al", "Al", "P", "P", "P", "P", "P", "P", "Al", "Al", "Al", "Al", "Al", "Al", "P", "P", "P", "Al", "P", "Al", "P", "Al", "P", "Al", "P", "Al", "P", "Al", "P", "Al", "P", "Al", "P", "Al", "P", "Al", "P", "Al", "P", "Al", "P", "Al", "P", "Al", "P", "Al", "P", "Al", "P", "Al", "P", "Al", "P", "Al", "P", "Al", "P", "Al", "P", "P", "P", "P", "Al", "Al", "Al", "Al", "Al", "Al", "P", "P", "P", "P", "Al", "Al", "P", "P", "Zn", "Zn", "Zn", "Zn", "Zn", "Zn", "Zn", "Zn", "Zn", "Zn", "Zn", "Zn", "Zn", "Zn", "Zn", "Zn", "Zn", "Zn", "Zn", "Zn", "Zn", "Zn", "Zn", "Zn", "Zn", "Zn", "Zn", "Zn", "Zn", "Zn", "Zn", "Zn", "Zn", "Zn", "Zn", "Zn", "Zn", "Zn", "Zn", "Zn"], "cartesian_positions_angstrom": [[-5.867, 8.247, -16.502], [-1.56, 6.726, -16.614], [-2.87, 2.005, -16.303], [-3.986, 6.384, -15.81], [2.654, 5.35, -15.948], [-4.721, 3.813, -15.778], [-6.442, 5.763, -15.756], [0.133, 4.91, -16.02], [-3.37, 8.853, -16.116], [-0.406, 2.424, -15.411], [-2.218, 4.361, -15.204], [-5.495, 7.158, -13.906], [1.473, 4.046, -13.957], [-2.439, 7.51, -14.079], [1.778, 6.618, -13.835], [-0.053, 8.189, -13.626], [-3.68, 5.46, -13.317], [-0.717, 5.617, -13.411], [-7.569, 5.597, -13.458], [-1.907, 2.636, -11.677], [-5.741, 8.268, -11.652], [-1.944, 8.23, -11.595], [-3.811, 9.665, -11.59], [-0.042, 4.11, -11.652], [-3.83, 4.081, -11.464], [-5.792, 6.888, -9.71], [1.934, 6.807, -9.699], [-1.923, 6.831, -9.694], [-3.841, 10.973, -9.642], [-0.002, 5.443, -9.687], [-3.872, 5.512, -9.594], [-1.938, 2.724, -7.756], [-1.928, 8.206, -7.739], [-5.792, 8.232, -7.741], [-3.849, 9.587, -7.733], [-3.867, 4.102, -7.712], [-0.005, 4.095, -7.747], [-3.867, 5.481, -5.785], [-1.928, 6.839, -5.811], [0.006, 0.007, -5.795], [-5.8, 6.848, -5.818], [0.001, 5.467, -5.804], [-1.936, 1.366, -5.816], [-1.935, 8.208, -3.869], [-3.869, 4.104, -3.869], [1.935, 2.736, -3.869], [-3.869, 9.576, -3.869], [-1.935, 2.736, -3.869], [0.0, 4.104, -3.869], [-3.869, 5.472, -1.935], [-1.935, 6.84, -1.935], [0.0, 0.0, -1.935], [-5.804, 6.84, -1.935], [0.0, 5.472, -1.935], [-1.935, 1.368, -1.935], [-1.935, 8.208, 0.0], [-3.869, 4.104, 0.0], [1.935, 2.736, 0.0], [-3.869, 9.576, 0.0], [-1.935, 2.736, 0.0], [0.0, 4.104, 0.0], [-3.869, 5.472, 1.935], [-1.935, 6.84, 1.935], [0.0, 0.0, 1.935], [-5.804, 6.84, 1.935], [0.0, 5.472, 1.935], [-1.935, 1.368, 1.935], [-1.935, 8.208, 3.869], [-3.869, 4.104, 3.869], [1.935, 2.736, 3.869], [-3.869, 9.576, 3.869], [-1.935, 2.736, 3.869], [0.0, 4.104, 3.869], [-3.878, 5.477, 5.786], [-1.94, 6.835, 5.801], [0.001, -0.006, 5.817], [-5.808, 6.844, 5.814], [-0.002, 5.469, 5.808], [-1.934, 1.362, 5.805], [-3.875, 4.075, 7.691], [-3.877, 9.584, 7.774], [-0.002, 4.104, 7.748], [-1.953, 8.206, 7.731], [-1.928, 2.728, 7.737], [-5.806, 8.206, 7.767], [-3.9, 5.489, 9.557], [-3.867, 10.947, 9.726], [-0.009, 5.459, 9.69], [-1.954, 6.823, 9.664], [1.922, 6.84, 9.687], [-5.806, 6.856, 9.722], [-3.935, 4.112, 11.511], [-2.036, 8.214, 11.573], [-1.914, 2.776, 11.581], [-0.008, 4.132, 11.645], [-3.869, 9.679, 11.757], [-5.804, 8.269, 11.657], [-4.434, 6.084, 12.714], [-7.109, 6.091, 13.044], [-0.012, 8.189, 13.527], [-0.049, 5.642, 13.379], [-1.621, 1.504, 13.779], [-2.307, 6.99, 13.813], [-5.572, 7.329, 14.584], [2.89, 4.405, 14.579], [-3.863, 5.278, 15.173], [-2.276, 3.166, 15.594], [0.238, 3.589, 14.995], [-6.322, 4.952, 15.775], [-0.974, 8.334, 15.862], [-0.302, 1.296, 15.98], [-1.437, 5.626, 15.706], [1.078, 5.927, 15.841], [-3.507, 8.07, 15.918], [-5.304, 3.989, 18.372], [-2.168, 6.986, 18.134], [-2.805, 4.504, 17.747], [-7.001, 5.959, 18.308], [-3.979, 8.896, 18.423], [-4.656, 6.438, 17.562], [-1.014, 2.568, 18.326], [2.174, 5.471, 18.265], [1.46, 3.036, 17.324], [0.375, 7.515, 18.024], [-0.274, 4.984, 17.903], [-3.817, 5.313, 20.106], [-0.58, 8.428, 20.937], [-1.374, 5.877, 20.367], [-5.563, 7.387, 20.121], [-6.198, 5.051, 21.155], [-3.084, 7.848, 20.682], [0.416, 3.884, 20.19], [-0.253, 1.42, 20.625], [2.876, 4.35, 20.778], [-1.897, 3.404, 21.281], [1.115, 6.502, 20.519]]}, "structure_relaxed_in_r2scan": {"lattice_angstrom": [[3.869, 5.472, 0.0], [-7.738, 5.472, 0.0], [1.447, -1.432, 39.315]], "species": ["Zn", "Zn", "Zn", "Zn", "Zn", "Zn", "Zn", "Zn", "Zn", "Zn", "Zn", "Zn", "Zn", "Zn", "Zn", "Zn", "Zn", "Zn", "Zn", "Al", "Al", "Al", "P", "P", "P", "P", "P", "P", "Al", "Al", "Al", "Al", "Al", "Al", "P", "P", "P", "Al", "P", "Al", "P", "Al", "P", "Al", "P", "Al", "P", "Al", "P", "Al", "P", "Al", "P", "Al", "P", "Al", "P", "Al", "P", "Al", "P", "Al", "P", "Al", "P", "Al", "P", "Al", "P", "Al", "P", "Al", "P", "Al", "P", "Al", "P", "Al", "P", "P", "P", "P", "Al", "Al", "Al", "Al", "Al", "Al", "P", "P", "P", "P", "Al", "Al", "P", "P", "Zn", "Zn", "Zn", "Zn", "Zn", "Zn", "Zn", "Zn", "Zn", "Zn", "Zn", "Zn", "Zn", "Zn", "Zn", "Zn", "Zn", "Zn", "Zn", "Zn", "Zn", "Zn", "Zn", "Zn", "Zn", "Zn", "Zn", "Zn", "Zn", "Zn", "Zn", "Zn", "Zn", "Zn", "Zn", "Zn", "Zn", "Zn", "Zn", "Zn"], "cartesian_positions_angstrom": [[-5.865, 8.154, -16.542], [-1.583, 6.679, -16.616], [-2.941, 1.842, -16.218], [-4.007, 6.314, -15.772], [2.617, 5.29, -15.956], [-4.752, 3.747, -15.862], [-6.479, 5.69, -15.718], [0.095, 4.721, -16.368], [-3.415, 8.788, -16.164], [-0.442, 2.318, -15.44], [-2.211, 4.325, -15.262], [-5.469, 7.103, -13.851], [1.403, 3.989, -14.044], [-2.482, 7.545, -14.063], [1.754, 6.591, -13.791], [-0.087, 8.171, -13.682], [-3.585, 5.418, -13.353], [-0.722, 5.573, -13.51], [-7.619, 5.647, -13.428], [-1.888, 2.623, -11.672], [-5.752, 8.315, -11.649], [-1.96, 8.264, -11.6], [-3.819, 9.69, -11.588], [-0.051, 4.132, -11.67], [-3.815, 4.06, -11.495], [-5.785, 6.906, -9.712], [1.938, 6.818, -9.679], [-1.922, 6.851, -9.697], [-3.832, 10.986, -9.639], [-0.002, 5.461, -9.703], [-3.869, 5.523, -9.624], [-1.937, 2.739, -7.757], [-1.927, 8.216, -7.745], [-5.79, 8.238, -7.75], [-3.848, 9.595, -7.727], [-3.867, 4.117, -7.728], [-0.002, 4.109, -7.756], [-3.868, 5.48, -5.793], [-1.929, 6.843, -5.811], [0.006, 0.012, -5.794], [-5.798, 6.856, -5.816], [0.003, 5.47, -5.809], [-1.934, 1.374, -5.814], [-1.935, 8.208, -3.869], [-3.869, 4.104, -3.869], [1.935, 2.736, -3.869], [-3.869, 9.576, -3.869], [-1.935, 2.736, -3.869], [0.0, 4.104, -3.869], [-3.869, 5.472, -1.935], [-1.935, 6.84, -1.935], [0.0, 0.0, -1.935], [-5.804, 6.84, -1.935], [0.0, 5.472, -1.935], [-1.935, 1.368, -1.935], [-1.935, 8.208, 0.0], [-3.869, 4.104, 0.0], [1.935, 2.736, 0.0], [-3.869, 9.576, 0.0], [-1.935, 2.736, 0.0], [0.0, 4.104, 0.0], [-3.869, 5.472, 1.935], [-1.935, 6.84, 1.935], [0.0, 0.0, 1.935], [-5.804, 6.84, 1.935], [0.0, 5.472, 1.935], [-1.935, 1.368, 1.935], [-1.935, 8.208, 3.869], [-3.869, 4.104, 3.869], [1.935, 2.736, 3.869], [-3.869, 9.576, 3.869], [-1.935, 2.736, 3.869], [0.0, 4.104, 3.869], [-3.878, 5.477, 5.782], [-1.94, 6.832, 5.795], [0.006, -0.01, 5.818], [-5.806, 6.847, 5.81], [-0.002, 5.465, 5.808], [-1.93, 1.353, 5.792], [-3.873, 4.061, 7.668], [-3.869, 9.582, 7.771], [-0.002, 4.096, 7.739], [-1.953, 8.193, 7.731], [-1.926, 2.716, 7.724], [-5.802, 8.205, 7.763], [-3.906, 5.472, 9.528], [-3.846, 10.952, 9.724], [-0.002, 5.44, 9.692], [-1.953, 6.796, 9.651], [1.922, 6.822, 9.659], [-5.791, 6.856, 9.7], [-3.942, 4.104, 11.479], [-2.048, 8.218, 11.536], [-1.916, 2.787, 11.529], [0.021, 4.075, 11.617], [-3.856, 9.68, 11.743], [-5.772, 8.222, 11.669], [-4.473, 6.028, 12.735], [-7.13, 5.976, 13.199], [-0.049, 8.068, 13.448], [-0.205, 5.444, 13.432], [-1.71, 1.357, 13.664], [-2.332, 6.988, 13.789], [-5.552, 7.406, 14.558], [2.886, 4.448, 14.824], [-3.876, 5.357, 15.207], [-2.162, 3.294, 15.255], [0.403, 3.74, 15.307], [-6.313, 4.94, 15.831], [-0.83, 8.332, 15.864], [-0.27, 1.372, 15.815], [-1.428, 5.71, 15.737], [1.073, 6.197, 15.976], [-3.416, 8.012, 15.96], [-5.378, 3.925, 18.423], [-2.299, 6.847, 18.24], [-2.936, 4.314, 17.594], [-7.11, 5.9, 18.423], [-4.049, 8.859, 18.39], [-4.749, 6.381, 17.574], [-1.174, 2.489, 18.607], [2.034, 5.402, 18.337], [1.252, 2.856, 17.666], [0.214, 7.391, 18.287], [-0.429, 4.848, 17.905], [-3.715, 5.353, 20.06], [-0.52, 8.552, 21.097], [-1.23, 6.048, 20.441], [-5.477, 7.444, 20.252], [-6.077, 5.112, 21.264], [-3.024, 7.964, 20.762], [0.514, 4.022, 20.264], [-0.105, 1.582, 20.988], [3.035, 4.523, 20.769], [-1.849, 3.621, 21.354], [1.25, 6.624, 20.765]]}}], "notes_on_the_results": {"notes": ["the search could add or remove atoms at the chemical potentials given, as if from a reservoir, and the interface energy includes what that gained; had the two crystals been their only source, with pure elements left over, the same cells would give 1.00 J/m², or less if those elements reacted in turn", "the learned potential has this contact's own cell up to 12% from r²SCAN's, so its choice of cells, and the strain energy that the interface energy rests on, are less sure"]}, "run_times": ["structure search with the learned potential PET-MAD, 4 runs (134 to 194 atoms): 420 to 1,258 s each on 16 vCPUs (AMD EPYC, Intel Xeon).", "r²SCAN relaxation in our DFT code, 4 runs (134 to 194 atoms): 72 to 325 s each on 16 vCPUs (AMD EPYC, Intel Xeon).", "r²SCAN single point in our DFT code (134 atoms): 227 s on 16 vCPUs (AMD EPYC).", "r²SCAN single point in our DFT code, 3 runs (136 to 194 atoms): 122 to 179 s each on 16 vCPUs (AMD EPYC)."]}